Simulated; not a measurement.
{"formula": "Sc2ZrPdO", "space_group": "P4/mmm", "property": "electric field gradients and quadrupole couplings", "method": {"name": "r²SCAN", "program": "dft", "known_error": "In our tests on 74 crystals, 83 quadrupole couplings of various elements lay typically 10% from the measured ones, and within 25% four times in five, though small ones can be far off."}, "notes": ["The gradients are for atoms at rest. Vzz is the tensor's principal value of largest size. A coupling is the size of eQVzz/h, for the isotope's tabulated quadrupole moment Q (Stone, IAEA, INDC(NDS)-0833, 2021)."], "caution": "Some of these results are doubtful; see the notes after them.", "structure": {"cell": {"a": 4.311, "c": 4.446}, "sites": [["Sc", "2e", 0, 0.5, 0.5], ["Zr", "1a", 0, 0, 0], ["Pd", "1c", 0.5, 0.5, 0], ["O", "1b", 0, 0, 0.5]], "relaxed_in": "r²SCAN", "starting_structure": "a calculated one from the Alexandria database"}, "values": {"sites": {"Sc": {"Vzz_1e21_V_per_m2": -1.65, "asymmetry": 0.91, "Vzz_axis": "at right angles to c (towards a neighbouring O)", "isotope": "45Sc", "quadrupole_coupling_size_MHz": 8.77, "highest_NQR_line_MHz": 1.71}, "Zr": {"Vzz_1e21_V_per_m2": -2.19, "asymmetry": 0.0, "isotope": "91Zr", "quadrupole_coupling_size_MHz": 9.33, "highest_NQR_line_MHz": 2.8}, "Pd": {"Vzz_1e21_V_per_m2": null}, "O": {"Vzz_1e21_V_per_m2": 0.81, "asymmetry": 0.0, "isotope": "17O", "quadrupole_coupling_size_MHz": 0.501, "highest_NQR_line_MHz": 0.15}}}, "ground_state": {"method": "r²SCAN", "program": "dft", "energy_above_hull_meV_per_atom": 126, "magnetic_order": "none"}, "notes_on_the_results": {"notes": ["In 10²¹ V/m², Vzz comes out as −0.5 (asymmetry 0.00) at Pd. That isn't given as a value, since it's what is left of large parts that cancel, on which our codes have disagreed.", "At Zr and O, a coarser mesh of k-points may change the gradient by up to a quarter, or by 0.04 × 10²¹ V/m² where it is small.", "Where the asymmetry is near 1, Vzz's sign and axis say little."]}, "run_times": {"this_property": ["r²SCAN single point with electric field gradients, 2 runs (5 atoms): 22 s (2,178 k-points) and 48 s (4,704 k-points) on 4 vCPUs (Intel Xeon)."]}}